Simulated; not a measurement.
{"formula": "Y8GaGe3Te4", "space_group": "R-3m", "property": "Bader charges", "method": {"name": "r²SCAN+rVV10, with Bader's analysis of the density", "program": "our DFT code", "known_error": "In our tests on over 100 crystals, our DFT code's and VASP's mean charges of an element differed by 0.01 e in the median, and by about 0.3 e at most, in perchlorates, where our DFT code's match a calculation with all the electrons."}, "notes": ["A Bader charge is not an oxidation state: in a salt it's usually smaller, and in an alloy it also counts how the atoms share the space.", "Our own script averages the atoms' charges, and gives any maximum of the density on a bond between two like atoms of a non-metal or metalloid to those atoms.", "Electrons between the atoms, as in an electride, count as an atom's unless the density has a maximum there.", "The values leave out spin–orbit coupling."], "caution": "The crystal's structure or ground state is in some doubt; see the notes after the results.", "values": {"mean_charges_e": {"Y": 1.71, "Ga": -1.88, "Ge": -2.07, "Te": -1.39}, "mean_basin_volumes_Å3": {"Y": 16.8, "Ga": 35.1, "Ge": 35.8, "Te": 40.4}}, "structure": {"cell": {"a": 8.415, "c": 21.439}, "sites": [["Y", "6c", 0, 0, 0.2607], ["Y", "18h", 0.1658, 0.8342, 0.592], ["Ga", "3a", 0, 0, 0], ["Ge", "9e", 0.5, 0, 0], ["Te", "3b", 0, 0, 0.5], ["Te", "9d", 0.5, 0, 0.5]], "relaxed_in": "r²SCAN+rVV10", "starting_structure": "a calculated one from the Alexandria database"}, "ground_state": {"method": "r²SCAN+rVV10", "program": "our DFT code", "energy_above_hull_meV_per_atom": 48, "magnetic_order": "ferromagnetic", "kind_of_order_is_decided_in_this_method": false}, "notes_on_the_results": {"notes": ["The remaining notes are on the crystal's structure and ground state.", "The magnetic order is undecided, since the lowest states are too close to rank with confidence. DFT often gives a metal weak moments that the real one lacks, so this one's may not be real."]}, "run_times": {"this_property": ["Our DFT code, r²SCAN+rVV10 single point with Bader charges (16 atoms, 8×8×8 k-mesh, spin-polarised): 3.2 min on 16 vCPUs (Intel Xeon)."]}}